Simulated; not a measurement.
{"formula": "FeSbSe", "space_group": "P2_1/c", "property": "Bader charges", "method": {"name": "r²SCAN, with Bader's analysis of the density", "program": "our DFT code", "known_error": "In our tests on over 100 crystals, our DFT code's and VASP's mean charges of an element differed by 0.01 e in the median, and by about 0.3 e at most, in perchlorates, where our DFT code's match a calculation with all the electrons."}, "notes": ["A Bader charge is not an oxidation state: in a salt it's usually smaller, and in an alloy it also counts how the atoms share the space.", "Our own script averages the atoms' charges, and gives any maximum of the density on a bond between two like atoms of a non-metal or metalloid to those atoms.", "The values leave out spin–orbit coupling."], "caution": "The crystal's structure or ground state is in some doubt; see the notes after the results.", "structure": {"cell": {"a": 6.205, "b": 6.099, "c": 6.21, "beta": 113.35}, "sites": [["Fe", "4e", 0.2095, 0.0088, 0.2019], ["Sb", "4e", 0.357, 0.6379, 0.1249], ["Se", "4e", 0.1461, 0.1377, 0.8277]], "relaxed_in": "r²SCAN", "starting_structure": "a calculated one from the Materials Project"}, "values": {"mean_charges_e": {"Fe": 0.25, "Sb": 0.3, "Se": -0.55}, "mean_basin_volumes_Å3": {"Fe": 11.5, "Sb": 22.0, "Se": 20.5}}, "ground_state": {"method": "r²SCAN", "program": "our DFT code", "energy_above_hull_meV_per_atom": 137, "magnetic_order": "none"}, "notes_on_the_results": {"notes": ["The remaining notes are on the crystal's structure and ground state.", "Without spin–orbit coupling, a narrow gap in r²SCAN of a compound of Sb, Te, Hg or Tl can be too wide as well as too narrow."]}, "run_times": {"this_property": ["Our DFT code, r²SCAN single point with Bader charges (12 atoms, 180 k-points): 60 s on 4 vCPUs (Intel Xeon)."]}}